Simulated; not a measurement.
{"formula": "K3Ag2NiBr9", "space_group": "P2_1/m", "property": "Bader charges", "method": {"name": "r²SCAN+U+rVV10 (U = 2.4 eV on Ni), with Bader's analysis of the density", "program": "our DFT code", "known_error": "In our tests on over 100 crystals, our DFT code's and VASP's mean charges of an element differed by 0.01 e in the median, and by about 0.3 e at most, in perchlorates, where our DFT code's match a calculation with all the electrons."}, "notes": ["Sites are numbered by element in the order of the structure's list, and are given only where an element's atoms differ by 0.05 e or more.", "A Bader charge is not an oxidation state: in a salt it's usually smaller, and in an alloy it also counts how the atoms share the space.", "Our own script averages the atoms' charges, and gives any maximum of the density on a bond between two like atoms of a non-metal or metalloid to those atoms.", "Electrons between the atoms, as in an electride, count as an atom's unless the density has a maximum there.", "The remaining notes are on the crystal's structure and ground state.", "r²SCAN+U+rVV10 can choose the wrong magnetic order, or give one to a crystal that really has none.", "With a U, an order of the d orbitals can distort a crystal far more than it really does."], "caution": "The crystal's structure or ground state is in some doubt; see the notes after the results.", "values": {"mean_charges_e": {"K": 0.88, "Ag": 0.65, "Ni": 0.99, "Br": -0.55}, "charges_of_unlike_sites_e": {"Br1": -0.47, "Br2": -0.48, "Br3": -0.57, "Br4": -0.55, "Br5": -0.54, "Br6": -0.57, "Br7": -0.58}, "mean_basin_volumes_Å3": {"K": 23.0, "Ag": 17.1, "Ni": 11.0, "Br": 34.7}}, "structure": {"cell": {"a": 9.186, "b": 7.299, "c": 12.728, "beta": 90.16}, "sites": [["K", "2e", 0.0076, 0.25, 0.2538], ["K", "2e", 0.3194, 0.25, 0.595], ["K", "2e", 0.6774, 0.25, 0.9062], ["Ag", "2e", 0.1758, 0.25, 0.9205], ["Ag", "2e", 0.8217, 0.25, 0.5785], ["Ni", "2e", 0.5015, 0.25, 0.2507], ["Br", "2a", 0, 0, 0], ["Br", "2c", 0, 0, 0.5], ["Br", "2e", 0.3038, 0.25, 0.1188], ["Br", "2e", 0.7023, 0.25, 0.3807], ["Br", "2e", 0.995, 0.25, 0.7498], ["Br", "4f", 0.3658, 0.5045, 0.8574], ["Br", "4f", 0.3702, 0.0058, 0.3594]], "relaxed_in": "r²SCAN+U+rVV10 (U = 2.4 eV on Ni)", "starting_structure": "a calculated one from the Alexandria database"}, "ground_state": {"method": "r²SCAN+U+rVV10", "program": "our DFT code", "energy_above_hull_meV_per_atom": 46, "magnetic_order": "antiferromagnetic"}, "notes_on_the_results": {"notes": ["The remaining notes are on the crystal's structure and ground state.", "The crystal's relaxation began in space group P-3m1 with 15 atoms in the primitive cell, and didn't keep that symmetry.", "The ground state's Fermi level lies about 0.7 eV below a gap of about 1.2 eV, with 8 holes between them for every 60 atoms.", "The crystal comes out as a metal with its U, which suits insulators: a U favours moments, and an order of charges or orbitals that would open a gap can be missed."]}, "run_times": {"this_property": ["Our DFT code, r²SCAN+U+rVV10 single point with Bader charges (60 atoms, 72 k-points, spin-polarised): 7.0 min on 32 vCPUs (Intel Xeon)."]}}